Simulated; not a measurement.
{"formula": "Sr2Cr3As2O2", "space_group": "I4/mmm", "property": "orbital make-up of the electronic states", "method": {"name": "r²SCAN, with Löwdin's projections of the states", "program": "our DFT code", "known_error": "In our tests on 61 crystals, our DFT code and VASP agreed within 0.05 eV on a centre and 1 point on a share nine times in ten, but another choice of orbitals often changes a share by 10 to 60% of itself, and typically moves a centre by 0.1 eV, or by 0.3 for an early metal's d and 0.7 for a metal's p."}, "notes": ["Our DFT code projects the states on free atoms' orbitals, made orthogonal by Löwdin's method, and our own script averages over energy, so counts and shares are approximate.", "A shell's centre is the mean energy of the middle 80% of its filled states, over all its element's atoms, and its marks are the means around their 10% and 90% points. Its count includes its share of the bonds, so a formally empty shell has one too.", "What a shell has below the lowest energy that is counted, as in the 2s bands of N, O and F, is left out, so its count can be short.", "Energies are from the Fermi level, and states are counted down to −12 eV, or −17 for As 4s. A shell may have gaps between its marks, so its centre is a mean and needn't be a level. Weight in a distant band can pull a mark far out, and the centre too.", "Densities of states are of both spins, and are converged to about 5%, except beside narrow peaks and in dips. Those at the Fermi level are averaged over about 0.1 eV, so beside a steep edge they take in its tail.", "The rest of the states lies in shells that aren't named, such as most elements' outer s, or in no orbital, as between the atoms. Most metals' empty p shells aren't projected on, so their neighbours' counts and shares take in part of that weight.", "The empty d shell of Sr is projected on for the shares, and not for the counts.", "The d shell of Sr is wide enough to take in part of the neighbours' states, so its weight at the Fermi level can be too high.", "The remaining notes are on the crystal's structure and ground state.", "r²SCAN can give a metal moments that are too large, or that the real one lacks, and can choose the wrong order.", "r²SCAN's large moments on Cr made several metals' volumes over 5% too large in our tests."], "structure": {"cell": {"a": 4.043, "c": 18.725}, "sites": [["Sr", "4e", 0, 0, 0.4118], ["Cr", "2a", 0, 0, 0], ["Cr", "4d", 0, 0.5, 0.25], ["As", "4e", 0, 0, 0.1678], ["O", "4c", 0, 0.5, 0]], "relaxed_in": "r²SCAN", "starting_structure": "a calculated one from the Open Quantum Materials Database"}, "values": {"filled_shells": {"Cr 3d": {"electrons_per_atom": 4.8, "centre_eV": -2.01, "lower_mark_eV": -4.6, "upper_mark_eV": -0.6}, "As 4s": {"electrons_per_atom": 1.7, "centre_eV": -11.13, "lower_mark_eV": -11.6, "upper_mark_eV": -8.1}, "As 4p": {"electrons_per_atom": 4.2, "centre_eV": -3.11, "lower_mark_eV": -4.6, "upper_mark_eV": -1.0}, "O 2p": {"electrons_per_atom": 5.2, "centre_eV": -4.31, "lower_mark_eV": -5.7, "upper_mark_eV": -2.4}}, "states_at_the_fermi_level_per_eV_per_atom": 0.37, "mean_states_per_eV_per_atom_in_ranges_from_the_fermi_level": {"−1.5 to 0 eV": 0.64, "−0.3 to 0 eV": 0.36, "0 to 0.3 eV": 0.32, "0 to 1.5 eV": 0.18}, "shares_at_the_fermi_level_percent": {"Cr 3d": 65, "As 4p": 23, "Sr 4d": 4, "As 4s": 2, "O 2p": 1, "the rest": 5}, "states_at_the_fermi_level_per_eV_per_atom_of_its_element": {"Sr 4d": 0.072, "Cr 3d": 0.72, "As 4s": 0.026, "As 4p": 0.38, "O 2p": 0.023}}, "ground_state": {"method": "r²SCAN", "program": "our DFT code", "energy_above_hull_meV_per_atom": 0, "magnetic_order": "antiferromagnetic"}, "notes_on_the_results": {"notes": ["Within 1.5 eV of the Fermi level the density of states, per eV and atom and averaged over about 0.1 eV, is highest (1.03) at −1.45 eV. It stays above half of that from −1.88 to −0.48 eV. Within 1.5 eV of the Fermi level it is lowest (0.018) at +0.95 eV."]}, "run_times": {"this_property": ["Our DFT code, r²SCAN single point with density of states, 2 runs (18 atoms, 243 k-points, 1,024-point k-mesh for the density of states, spin-polarised): 44 to 52 s each on 16 vCPUs (AMD EPYC).", "Of these, the runs added for the analysis of the shells used 14 vCPU-minutes.", "Of these, the runs added for the analysis of the Fermi level used 12 vCPU-minutes."]}}